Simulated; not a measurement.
{"formula": "SiC", "crystal": "4H-SiC", "space_group": "P6_3mc", "property": "how much a point defect lowers the lattice thermal conductivity", "of": {"defect": "Pd on Si's site", "site": "2b (0.3333, 0.6667, 0.25)", "charge": 2, "unpaired_electrons": 0, "guest's_distance_from_that_site_in_r²SCAN_Å": 0.02, "masses_amu": {"Pd": 106.4, "Si": 28.1}, "1e20_per_cm3_as_percent_of_the_atoms": 0.1}, "series": ["Defects on Si's site in 4H-SiC, at a charge of +2, as scatterers of heat", "Pd on Si's site in 4H-SiC, at each charge, as a scatterer of heat", "Pd on Si's site in different crystals, at a charge of +2, as a scatterer of heat"], "method": {"programs": "VASP 6.6.1 for the forces, phono3py 4.13 for three-phonon scattering and the Boltzmann equation, FourPhonon 1.3 for four-phonon scattering, and our own scripts for the sum over the three lowest branches, isotope scattering (by Tamura's formula), relaxations, force constants and T-matrix", "steps": ["The defect's spin and starting structure were taken from a separate search of ours in VASP, among several structures. By that search's energies in r²SCAN, set against HSE06's band edges, this is its stable charge for Fermi levels from 0 to 0.62 eV above the valence-band top, in a gap of 3.14 eV.", "It was relaxed in r²SCAN in supercells of 72 and 256 sites, and from r²SCAN's structure in HSE06 and in PBEsol in 72, each at that method's own lattice constants, in a uniform background charge. Since one k-point can distort a defect in the small supercell, r²SCAN relaxed it there with 3 symmetric ones, and the force that one alone then leaves was taken out of the other two methods' relaxations. Its distances and stretching constants are given for the large supercell in r²SCAN, and for the small one in the other two.", "In each of those, force constants were calculated for the guest and its first neighbours, and for any far-moved or spin-bearing atoms and their neighbours, by moves of ±0.02 Å, with symmetry used for equivalent atoms. In r²SCAN's small supercell that was done for the nearest 17 atoms, out to about the second neighbours, and every method takes the outer ones' part from there. HSE06 and PBEsol take the change from the small supercell to the large one from r²SCAN. Further out, to about 8 Å, the change in the force constants comes from the defect's strain and the pure crystal's third-order constants.", "Each phonon's rate of scattering is the T-matrix's, which holds to all orders for one defect in an endless crystal (after Mingo and others, 2010). It's averaged over the defect's orientations, multiplied by the concentration, and added to the phonon's other rates. A rate that is given for a frequency is a weighted mean over the phonons within about 12% of it, each scaled to it as the fourth power (or within about 20% and as the square, for the pure crystal's). So near a sharp resonance it can be far from the rate at that very frequency. Mass and bonds interfere, so their separate parts don't add up to the whole. A resonance here is a frequency at which one scattering channel's phase shift rises through an odd multiple of π/2, where that channel scatters as strongly as it can. It may be sharp or very broad, and is counted only if the shift goes on by at least 0.1π before it falls back. The shifts are found with the crystal's spectrum smoothed over about 0.2% of its highest frequency, so a resonance that needs a sharper feature of that spectrum, such as a flat band's edge, isn't counted. In 200 tests on coarser grids of frequencies and wavevectors, 96% gave the same result within 3%. In the others the lowest resonance moved by up to 60%, or was found on only one grid.", "The pure crystal was relaxed in each method, at 0 K and with no thermal expansion. HSE06's was relaxed in r²SCAN with the hybrid's change in the forces and stress added, as found in a supercell of 72 atoms.", "Its harmonic force constants come from moving each atom by ±0.02 Å, in r²SCAN in a supercell of 256 atoms. HSE06's and PBEsol's are those, plus the method's own difference from r²SCAN in 72 atoms. Each supercell has one k-point, away from Γ, and a cutoff of 420 eV. The dipoles' long-range part has VASP's Born charges in PBEsol, and the electronic permittivity in r²SCAN from our DFT code. It's multiplied by 1.02 in HSE06 and 0.92 in PBEsol, as fitted to their distant force constants.", "Its third- and fourth-order constants were fitted to the forces in small, randomly shaken supercells, in r²SCAN and in PBEsol. HSE06 has no fit of its own. It takes r²SCAN's, with the third order multiplied by 1.03, the ratio of the two methods' cubic forces in one shaken supercell.", "The conductivity is the lattice's alone, with three-phonon, four-phonon and natural isotope scattering, and is a mean over directions unless one is named. Relaxation times were summed over a mesh of 3,703 wavevectors, except in the three lowest branches, which our own script summed over 6,000 distinct ones that crowd towards Γ. There the three- and four-phonon rates are interpolated, with the three-phonon ones near Γ calculated on meshes two and four times as fine. For longer waves than were calculated, both are taken to fall as the square of the frequency. What the full solution of the Boltzmann equation adds to the relaxation times' result was taken from a mesh of 1,125 wavevectors, and the tunnelling between branches was added."], "known_error": "This method missed our pass mark against measurements at 300 K. For 11 impurities that give few free carriers, r²SCAN's added thermal resistivity is typically off by a factor of 1.6, either way, where the mark was 1.5. The worst three are off by 2.5 to 3, and the conductivity itself typically by 22%. Of 21 pairs of their samples that differ clearly, 15 are in the right order. A twelfth impurity gave no result. It's much worse for dopants that give free carriers. For five in Si, 3C-SiC and GaN, the measured added resistivity is typically four times r²SCAN's, and can be far more, probably because the carriers' own scattering is left out. So these values aren't those of a crystal with that many free carriers. The change in the force constants is cut off beyond the nearest atoms, in every method alike. Against r²SCAN's own forces for a frozen sound wave, on ten dopants, that put the bonds' part of the scattering off by about 10% in the middle of the acoustic band, and by a typical factor of 1.5 (2.7 at worst) at the lowest frequencies tested, either way. Against published calculations of 12 defects, r²SCAN's added resistivity is within 40% for nine. For three shallow dopants it's about two to four times smaller than theirs, which we haven't explained."}, "results": {"r²SCAN": {"mean_conductivity_at_300_K_without_free_carriers_W_per_m_K": {"pure": 412, "1e17 per cm³": 407, "1e18 per cm³": 379, "1e19 per cm³": 298, "1e20 per cm³": 152, "1e21 per cm³": 47.0}, "defects_per_cm3_that_lower_it_by": {"a tenth": 1.4e+18, "half": 4.5e+19}, "with_1e20_defects_per_cm3": {"fall_at_300_K_percent": 63, "added_thermal_resistivity_at_300_K_m_K_per_kW": 4.2, "conductivity_at_300_K_with_part_of_the_scattering_W_per_m_K": {"the change of mass alone": 168, "the change of the bonds alone": 245}, "other_conductivities_W_per_m_K": {"across c, at 300 K": {"pure": 438, "with_defects": 156}, "along c, at 300 K": {"pure": 360, "with_defects": 143}, "at 200 K": {"pure": 898, "with_defects": 228}, "at 400 K": {"pure": 260, "with_defects": 117}, "at 600 K": {"pure": 150, "with_defects": 83.4}, "with boundaries that limit free paths to 20 nm, at 300 K": {"pure": 32.1, "with_defects": 24.8}, "with boundaries that limit free paths to 100 nm, at 300 K": {"pure": 93.8, "with_defects": 51.9}, "with boundaries that limit free paths to 1000 nm, at 300 K": {"pure": 233, "with_defects": 84.0}}, "below_which_half_of_the_heat_is_carried_by_relaxation_times_at_300_K": {"frequency_THz": {"pure": 5.1}, "free_path_nm": {"pure": 700}}, "mean_scattering_rates_of_phonons_at_300_K_per_ns": {"2 THz": {"by_the_defects": 1.2, "by_their_mass_alone": 0.69, "by_their_bonds_alone": 0.17, "in_the_pure_crystal": 1.9}, "3 THz": {"by_the_defects": 15, "by_their_mass_alone": 5.1, "by_their_bonds_alone": 0.91, "in_the_pure_crystal": 6.6}, "4 THz": {"by_the_defects": 470, "by_their_mass_alone": 31, "by_their_bonds_alone": 3.2, "in_the_pure_crystal": 6.6}, "6 THz": {"by_the_defects": 78, "by_their_mass_alone": 370, "by_their_bonds_alone": 31, "in_the_pure_crystal": 22}, "8 THz": {"by_the_defects": 70, "by_their_mass_alone": 86, "by_their_bonds_alone": 140, "in_the_pure_crystal": 30}, "12 THz": {"by_the_defects": 100, "by_their_mass_alone": 63, "by_their_bonds_alone": 78, "in_the_pure_crystal": 100}}}, "lowest_resonance": {"frequency_THz": 4.2}, "the_guest's_neighbours": [{"to": "3 C", "distance_Å": 2.02, "stretching_constant_eV_per_Å2": 7.6}, {"to": "1 C", "distance_Å": 2.04, "stretching_constant_eV_per_Å2": 7.1}], "Si's_neighbours_in_the_pure_crystal": [{"to": "4 C", "distance_Å": 1.89, "stretching_constant_eV_per_Å2": 10.0}], "principal_stiffnesses_against_moving_that_atom_alone_eV_per_Å2": {"Pd": [16.0, 16.3, 16.3], "Si in the pure crystal": [25.7, 26.5, 26.5]}}, "HSE06": {"mean_conductivity_at_300_K_without_free_carriers_W_per_m_K": {"pure": 454, "1e17 per cm³": 448, "1e18 per cm³": 414, "1e19 per cm³": 320, "1e20 per cm³": 158, "1e21 per cm³": 48.7}, "defects_per_cm3_that_lower_it_by": {"a tenth": 1.2e+18, "half": 3.9e+19}, "with_1e20_defects_per_cm3": {"fall_at_300_K_percent": 65, "added_thermal_resistivity_at_300_K_m_K_per_kW": 4.1, "conductivity_at_300_K_with_part_of_the_scattering_W_per_m_K": {"the change of mass alone": 176, "the change of the bonds alone": 264}, "other_conductivities_W_per_m_K": {"across c, at 300 K": {"pure": 482, "with_defects": 163}, "along c, at 300 K": {"pure": 396, "with_defects": 149}, "at 200 K": {"pure": 973, "with_defects": 234}, "at 400 K": {"pure": 287, "with_defects": 123}, "at 600 K": {"pure": 165, "with_defects": 88.3}, "with boundaries that limit free paths to 20 nm, at 300 K": {"pure": 33.0, "with_defects": 25.3}, "with boundaries that limit free paths to 100 nm, at 300 K": {"pure": 98.2, "with_defects": 53.2}, "with boundaries that limit free paths to 1000 nm, at 300 K": {"pure": 251, "with_defects": 86.3}}, "below_which_half_of_the_heat_is_carried_by_relaxation_times_at_300_K": {"frequency_THz": {"pure": 5.1}, "free_path_nm": {"pure": 820}}, "mean_scattering_rates_of_phonons_at_300_K_per_ns": {"2 THz": {"by_the_defects": 1.1, "by_their_mass_alone": 0.7, "by_their_bonds_alone": 0.17, "in_the_pure_crystal": 1.8}, "3 THz": {"by_the_defects": 14, "by_their_mass_alone": 5.1, "by_their_bonds_alone": 0.87, "in_the_pure_crystal": 6.0}, "4 THz": {"by_the_defects": 450, "by_their_mass_alone": 31, "by_their_bonds_alone": 3.0, "in_the_pure_crystal": 5.9}, "6 THz": {"by_the_defects": 78, "by_their_mass_alone": 360, "by_their_bonds_alone": 31, "in_the_pure_crystal": 20}, "8 THz": {"by_the_defects": 72, "by_their_mass_alone": 86, "by_their_bonds_alone": 140, "in_the_pure_crystal": 30}, "12 THz": {"by_the_defects": 100, "by_their_mass_alone": 64, "by_their_bonds_alone": 79, "in_the_pure_crystal": 91}}}, "lowest_resonance": {"frequency_THz": 4.3}, "the_guest's_neighbours": [{"to": "3 C", "distance_Å": 2.0, "stretching_constant_eV_per_Å2": 7.7}, {"to": "1 C", "distance_Å": 2.02, "stretching_constant_eV_per_Å2": 7.3}], "Si's_neighbours_in_the_pure_crystal": [{"to": "4 C", "distance_Å": 1.88, "stretching_constant_eV_per_Å2": 10.5}], "principal_stiffnesses_against_moving_that_atom_alone_eV_per_Å2": {"Pd": [16.2, 16.6, 16.6], "Si in the pure crystal": [26.4, 27.1, 27.1]}}, "PBEsol": {"mean_conductivity_at_300_K_without_free_carriers_W_per_m_K": {"pure": 415, "1e17 per cm³": 409, "1e18 per cm³": 377, "1e19 per cm³": 289, "1e20 per cm³": 145, "1e21 per cm³": 45.2}, "defects_per_cm3_that_lower_it_by": {"a tenth": 1.1e+18, "half": 3.9e+19}, "with_1e20_defects_per_cm3": {"fall_at_300_K_percent": 65, "added_thermal_resistivity_at_300_K_m_K_per_kW": 4.5, "conductivity_at_300_K_with_part_of_the_scattering_W_per_m_K": {"the change of mass alone": 162, "the change of the bonds alone": 242}, "other_conductivities_W_per_m_K": {"across c, at 300 K": {"pure": 440, "with_defects": 149}, "along c, at 300 K": {"pure": 363, "with_defects": 137}, "at 200 K": {"pure": 888, "with_defects": 214}, "at 400 K": {"pure": 262, "with_defects": 112}, "at 600 K": {"pure": 151, "with_defects": 79.9}, "with boundaries that limit free paths to 20 nm, at 300 K": {"pure": 31.6, "with_defects": 24.2}, "with boundaries that limit free paths to 100 nm, at 300 K": {"pure": 92.0, "with_defects": 50.2}, "with boundaries that limit free paths to 1000 nm, at 300 K": {"pure": 230, "with_defects": 80.5}}, "below_which_half_of_the_heat_is_carried_by_relaxation_times_at_300_K": {"frequency_THz": {"pure": 4.9}, "free_path_nm": {"pure": 850}}, "mean_scattering_rates_of_phonons_at_300_K_per_ns": {"2 THz": {"by_the_defects": 1.4, "by_their_mass_alone": 0.82, "by_their_bonds_alone": 0.21, "in_the_pure_crystal": 2.2}, "3 THz": {"by_the_defects": 21, "by_their_mass_alone": 6.3, "by_their_bonds_alone": 1.1, "in_the_pure_crystal": 6.0}, "4 THz": {"by_the_defects": 620, "by_their_mass_alone": 42, "by_their_bonds_alone": 3.7, "in_the_pure_crystal": 5.8}, "6 THz": {"by_the_defects": 66, "by_their_mass_alone": 290, "by_their_bonds_alone": 46, "in_the_pure_crystal": 23}, "8 THz": {"by_the_defects": 82, "by_their_mass_alone": 74, "by_their_bonds_alone": 120, "in_the_pure_crystal": 35}, "12 THz": {"by_the_defects": 110, "by_their_mass_alone": 60, "by_their_bonds_alone": 82, "in_the_pure_crystal": 100}}}, "lowest_resonance": {"frequency_THz": 4.0}, "the_guest's_neighbours": [{"to": "4 C", "distance_Å": 2.01, "stretching_constant_eV_per_Å2": 8.0}], "Si's_neighbours_in_the_pure_crystal": [{"to": "4 C", "distance_Å": 1.89, "stretching_constant_eV_per_Å2": 10.1}], "principal_stiffnesses_against_moving_that_atom_alone_eV_per_Å2": {"Pd": [15.9, 16.1, 16.1], "Si in the pure crystal": [24.6, 25.3, 25.3]}}}, "agreement": "At 300 K, 1e20 of these defects per cm³ lower the mean conductivity by 63% in r²SCAN, 65% in HSE06 and 65% in PBEsol. So the methods agree closely on the added resistivity, whose largest value is 1.09 times the smallest. Beside that of the Si that it replaces, the guest's mean stiffness is 38% lower in r²SCAN, 39% lower in HSE06 and 36% lower in PBEsol. In every method the change of mass alone scatters more than that of the bonds. The lowest resonance is at 4.2 THz in r²SCAN, 4.3 THz in HSE06 and 4.0 THz in PBEsol.", "structure": {"host": {"cell_in_Å": {"r²SCAN": {"a": 3.076, "c": 10.071}, "HSE06": {"a": 3.069, "c": 10.048}, "PBEsol": {"a": 3.079, "c": 10.08}}, "sites_in_r²SCAN": [["Si", "2a", 0.0, 0.0, 0.0], ["Si", "2b", 0.3333, 0.6667, 0.25], ["C", "2a", 0.0, 0.0, 0.1874], ["C", "2b", 0.3333, 0.6667, 0.4381]], "starting_structure": "a calculated one from the Alexandria database"}, "the_guest's_place_in_r²SCAN_as_fractions_of_the_cell": [0.334, 0.667, 0.248], "nearby_atoms_in_r²SCAN_in_Å_from_the_guest_with_x_along_a_and_y_in_the_plane_of_a_and_b": [["Pd", 0.0, 0.0, 0.0], ["C", 0.0, -1.91, -0.66], ["C", -1.65, 0.95, -0.66], ["C", 1.65, 0.95, -0.66], ["C", 0.0, 0.0, 2.04], ["Si", 0.0, -1.78, -2.56], ["Si", -1.54, 0.89, -2.56], ["Si", -1.54, 2.71, 0.04], ["Si", 1.58, -2.69, 0.04], ["Si", 3.12, -0.02, 0.04], ["Si", 1.54, 0.89, -2.56], ["Si", 1.54, 2.71, 0.04], ["Si", -3.12, -0.02, 0.04], ["Si", -1.58, -2.69, 0.04], ["Si", 0.0, -1.82, 2.56], ["Si", -1.58, 0.91, 2.56], ["Si", 1.58, 0.91, 2.56]]}, "notes": {"on all the methods": ["These values are for this defect alone, spread at random, with no clusters or precipitates. The higher concentrations may be far more than the crystal can dissolve.", "A charged defect comes with free carriers or with other defects that balance its charge, and their own scattering is left out, as is any heat that carriers conduct. For a shallow dopant, the free carriers can scatter more than the dopant does.", "The charge's pull on the ions is included only within the supercell. In 16 tests in r²SCAN, carrying it on to 11 Å by Coulomb's law typically raised the added resistivity by about 10% (from −4 to +21%), so it's probably a little low here, unless other charges screen that pull. The rates at the lowest frequencies typically rose by half, and at most nearly threefold, while some others fell. In 56 more tests it moved the lowest resonance by over 10% in about a tenth, and at most by a factor of two.", "Spin–orbit coupling is left out.", "In r²SCAN, the added resistivity at 1e20 per cm³ changes by 3.8% without the finest mesh of wavevectors, by relaxation times, and by 1.8% if the second neighbours' own force constants come from the strain alone.", "In the small supercell, one k-point leaves a force of up to 0.33 eV/Å in r²SCAN on the structure that was relaxed with several. So the defect feels its periodic images strongly there, and the other methods' differences from r²SCAN are less sure.", "The pure crystal's own force constants and scattering rates were calculated once beforehand, in 392 core-hours, which the runs below leave out.", "VASP prints its BRMIX warning once in a charged cell's first, rough run, since that starts from neutral atoms' density. That one is harmless."], "on r²SCAN": ["Left free, it lost some of the symmetry of r²SCAN's structure in the small supercell, but gained only 5 meV by that. The single k-point lacks that symmetry too and is the likely cause, so it was relaxed again with the symmetry held, and that is the structure used."]}, "run_times": ["r²SCAN relaxation in VASP, 4 runs (72 to 256 atoms): 227 to 2,154 s each on 32 vCPUs (AMD EPYC, Intel Xeon).", "r²SCAN relaxation in VASP (72 atoms): 52 s on 16 vCPUs (AMD EPYC).", "r²SCAN force constants in VASP (72 atoms): 1,527 s on 16 vCPUs (AMD EPYC).", "the change in the force constants, and the supercell's stability, 4 runs: 1 to 2 s each on 4 vCPUs (AMD EPYC).", "r²SCAN force constants in VASP, 3 runs (256 atoms): 2,044 to 2,363 s each on 32 vCPUs (AMD EPYC, Intel Xeon).", "the T-matrix, and the Boltzmann equation in phono3py, 3 runs: 252 to 316 s each on 16 vCPUs (AMD EPYC, Intel Xeon).", "the scattering's phase shifts, for any resonances, 3 runs: 51 to 85 s each on 16 vCPUs (AMD EPYC).", "HSE06 relaxation in VASP (72 atoms): 297 s on 16 vCPUs (Intel Xeon).", "HSE06 force constants in VASP (72 atoms): 1,455 s on 16 vCPUs (Intel Xeon).", "PBEsol relaxation in VASP (72 atoms): 70 s on 16 vCPUs (AMD EPYC).", "PBEsol force constants in VASP (72 atoms): 316 s on 16 vCPUs (AMD EPYC)."]}